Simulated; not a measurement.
{"formula": "Cd3ZnO4", "space_group": "P-43m", "property": "phonon spectrum", "method": {"name": "harmonic phonons by finite displacements in r²SCAN", "program": "The DFT code for the forces and phonopy 4.13 for the interpolation, with our own scripts for the force constants and sums", "known_error": "In our tests of r²SCAN on insulators without moments, the highest optical frequency at Γ, without any longitudinal shift, was typically 1.3% from the measured one (91 crystals) and the entropy at 298 K 1.2% (62), with nine in ten within about 6 and 4%, but one soft polar mode was 30% too low."}, "notes": ["The force constants are from frozen waves at 5 distinct wavevectors, on a superlattice that is at least 13 Å across.", "The sums over the modes are given whether or not the crystal survives to each temperature, and leave out anharmonicity and thermal expansion.", "An instability between the calculated wavevectors could be missed, as could a weak one to a uniform strain.", "The Debye temperature is that of a Debye spectrum with the same mean frequency, and can lie far from the usual one, which rests on the sound waves.", "The dispersion's lines are in the reciprocal axes of the conventional cell, and run from Γ up to the wave that doubles the primitive cell. A point with * is interpolated, which is least sure for the lowest branches, and can make a real mode imaginary. Without the LO–TO splitting, its longitudinal modes may be too low at ζ = 0, and any interpolated point is less sure.", "The remaining notes are on the crystal's structure and ground state.", "The gap of an oxide of Zn, Cd, In or tetravalent Sn in r²SCAN is often half the real one."], "caution": "Some of these results are doubtful; see the notes after them.", "structure": {"cell": {"a": 4.935}, "sites": [["Cd", "3c", 0, 0.5, 0.5], ["Zn", "1a", 0, 0, 0], ["O", "4e", 0.2317, 0.2317, 0.2317]], "relaxed_in": "r²SCAN", "starting_structure": "a calculated one from the Alexandria database"}, "values": {"has_imaginary_modes": false, "highest_frequency_cm-1": 509, "optical_frequencies_at_gamma_cm-1": [75, 75, 75, 94, 94, 94, 207, 207, 207, 348, 348, 348, 411, 411, 411, 432, 432, 432, 475, 475, 507], "frequencies_at_zone_boundary_cm-1": {"R": [42, 42, 42, 54, 54, 66, 66, 66, 168, 211, 211, 211, 364, 364, 378, 378, 378, 400, 400, 400, 486, 486, 486, 505], "M": [52, 53, 61, 61, 94, 105, 105, 111, 158, 178, 187, 187, 354, 389, 391, 391, 409, 417, 437, 437, 470, 470, 486, 502], "X": [56, 56, 69, 69, 95, 100, 113, 113, 131, 160, 192, 192, 372, 372, 394, 394, 434, 434, 441, 444, 450, 468, 490, 505]}, "dispersion_cm-1": {"(ζ, 0, 0)": {"ζ = 0": [0, 0, 0, 75, 75, 75, 94, 94, 94, 207, 207, 207, 348, 348, 348, 411, 411, 411, 432, 432, 432, 475, 475, 507], "ζ = 1/8*": [14, 14, 38, 77, 77, 79, 96, 96, 97, 203, 205, 205, 352, 352, 367, 409, 409, 415, 432, 432, 435, 473, 477, 507], "ζ = 1/4*": [30, 30, 72, 77, 77, 87, 103, 103, 104, 191, 200, 200, 360, 360, 404, 404, 408, 424, 433, 433, 444, 466, 478, 509], "ζ = 3/8*": [47, 47, 74, 74, 93, 95, 110, 110, 117, 173, 195, 195, 368, 368, 397, 397, 434, 434, 434, 437, 457, 462, 480, 509], "ζ = 1/2": [56, 56, 69, 69, 95, 100, 113, 113, 131, 160, 192, 192, 372, 372, 394, 394, 434, 434, 441, 444, 450, 468, 490, 505]}, "(ζ, ζ, 0)": {"ζ = 0": [0, 0, 0, 75, 75, 75, 94, 94, 94, 207, 207, 207, 348, 348, 348, 411, 411, 411, 432, 432, 432, 475, 475, 507], "ζ = 1/8*": [8, 25, 55, 76, 78, 83, 95, 97, 103, 200, 203, 203, 350, 355, 386, 407, 411, 414, 432, 433, 438, 472, 476, 507], "ζ = 1/4*": [22, 58, 75, 79, 85, 98, 99, 101, 123, 184, 194, 195, 355, 372, 397, 409, 409, 429, 435, 440, 458, 471, 475, 505], "ζ = 3/8*": [39, 64, 70, 72, 88, 101, 103, 110, 149, 176, 188, 190, 357, 386, 388, 401, 408, 420, 436, 443, 463, 471, 489, 503], "ζ = 1/2": [52, 53, 61, 61, 94, 105, 105, 111, 158, 178, 187, 187, 354, 389, 391, 391, 409, 417, 437, 437, 470, 470, 486, 502]}, "(ζ, ζ, ζ)": {"ζ = 0": [0, 0, 0, 75, 75, 75, 94, 94, 94, 207, 207, 207, 348, 348, 348, 411, 411, 411, 432, 432, 432, 475, 475, 507], "ζ = 1/8*": [18, 18, 70, 73, 82, 82, 98, 98, 107, 196, 201, 201, 353, 353, 402, 407, 411, 411, 434, 434, 441, 473, 473, 506], "ζ = 1/4": [39, 39, 63, 78, 78, 98, 98, 107, 144, 179, 197, 197, 362, 362, 396, 402, 402, 429, 429, 430, 472, 472, 488, 504], "ζ = 3/8*": [48, 49, 49, 65, 65, 74, 74, 91, 162, 197, 204, 204, 366, 366, 383, 388, 388, 406, 406, 414, 482, 482, 492, 508], "ζ = 1/2": [42, 42, 42, 54, 54, 66, 66, 66, 168, 211, 211, 211, 364, 364, 378, 378, 378, 400, 400, 400, 486, 486, 486, 505]}}, "density_of_states": {"bin_width_cm-1": 40, "percent_of_modes": [2, 16, 16, 3, 11, 2, 0, 0, 2, 13, 17, 10, 8]}, "mean_frequency_cm-1": 269, "mean_frequency_by_element_cm-1": {"Cd": 119, "Zn": 176, "O": 405}, "debye_temperature_of_the_mean_frequency_K": 517, "widest_gap_cm-1": 137, "branch_groups": [{"branches": 12, "range_cm-1": [0, 211], "kinetic_energy_percent": {"Cd": 70, "Zn": 23}}, {"branches": 12, "range_cm-1": [348, 509], "kinetic_energy_percent": {"O": 93}}], "zero_point_energy_meV_per_atom": 50.1, "vibrational_free_energy_meV_per_atom": {"50 K": 49, "100 K": 46, "200 K": 30, "298 K": 6, "600 K": -108, "1000 K": -316}, "vibrational_entropy_J_per_K_mol_atoms": {"50 K": 4.0, "100 K": 10.0, "200 K": 19.9, "298 K": 27.7, "600 K": 43.5, "1000 K": 55.9}, "isochoric_heat_capacity_J_per_K_mol_atoms": {"50 K": 6.4, "100 K": 11.0, "200 K": 17.7, "298 K": 20.9, "600 K": 23.8, "1000 K": 24.5}, "isochoric_specific_heat_at_298_K_J_per_g_K": 0.359, "mean_on_site_force_constant_N_per_m": {"Cd": 147, "Zn": 156, "O": 164}, "rms_displacement_along_one_axis_at_298_K_Å": {"Cd": 0.127, "Zn": 0.118, "O": 0.122}, "rms_displacement_along_one_axis_at_0_K_Å": {"Cd": 0.043, "Zn": 0.045, "O": 0.058}}, "ground_state": {"method": "r²SCAN", "program": "dft", "energy_above_hull_meV_per_atom": 85, "magnetic_order": "none"}, "notes_on_the_results": {"notes": ["With so small a gap the electrons are smeared by 0.15 eV, as a metal's are, which can put some of them across it.", "The band gap in r²SCAN is too small for Born charges, so the LO–TO splitting is left out near Γ, and the top of each band of modes may be too low. So may the highest frequency, and any gap between the bands may be too wide or not be real.", "The zone's boundary is listed only where a wave doubles the cell. The softest mode there has 89% of its kinetic energy on Cd and 11% on O. Cd moves furthest.", "The remaining notes are on the crystal's structure and ground state.", "Another structure of this formula, one from Alexandria in space group Pmn2_1, lies 22 meV per atom below the crystal."]}, "run_times": {"this_property": ["r²SCAN single point (8 atoms, 1,024 k-points): 12 s on 4 vCPUs (AMD EPYC).", "r²SCAN single point, 20 runs: from 15 s (8 atoms, 1,024 k-points) to 2.9 min (32 atoms, 256 k-points) on 16 vCPUs, summing to 23 min.", "phonopy, phonon spectrum and thermal properties from given force constants (8 atoms): 1 s on 4 vCPUs (AMD EPYC).", "phonopy, phonon density of states from given force constants (8 atoms): 1 s on 4 vCPUs (AMD EPYC).", "phonopy, phonon dispersion from given force constants (8 atoms): 1 s on 4 vCPUs (AMD EPYC).", "Together these used 6.2 vCPU-hours."]}}